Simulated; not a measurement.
{"formula": "CuNiSbS3", "space_group": "P2_12_12_1", "property": "point defect", "of": {"defect": "Ni on Sb's site"}, "method": {"name": "HSE06 supercell at one k-point, with the atoms held where r²SCAN left them after a search in PBEsol, and corrected for its size", "program": "VASP 6.6.1, with our DFT code for the band gap and the permittivities, and pydefect 0.10.1 for the correction", "known_error": "This sort of defect wasn't checked systematically, but donors' levels deeper than 0.1 eV were 0.3 eV from measured ones on average, and anion vacancies' 0.5 eV."}, "notes": ["Charges from +1 to −3 were calculated, in a supercell of 96 atoms whose images lie 12.3 Å apart. There, at one mean-value k-point, away from Γ, VASP relaxed 28 defect structures with PBEsol, and then, with r²SCAN, the best at each charge that the defect held. A relaxation stops, often at its first step in the second functional, once it is predicted to gain under 4 meV more in the first or 8 meV in the second, and that gain is counted. One that runs out of steps may have up to 50 meV left. The size correction (after Kumagai and Oba) uses a static permittivity of 22 to 29 by axis, from our DFT code's perturbation theory with r²SCAN. That functional gives this crystal a direct gap of only 0.50 eV, so the permittivity is a rough one, from a coarse k-mesh that avoids the points of high symmetry.", "Only the nearest neighbours are listed, so longer bonds may be left out.", "The remaining notes are on the crystal's structure and ground state.", "r²SCAN puts Cu's and Ag's filled d levels too high, so such a compound's gap is typically 0.6 to 1.1 eV too narrow, and can close."], "caution": "Some of these results are doubtful; see the notes after them.", "values": {"host_band_gap_eV": 1.42, "stable_charges": [0, -1], "further_charges_may_be_stable": true, "transition_levels": [{"charges": "0/-1", "above_valence_band_eV": 0.23, "below_conduction_band_eV": 1.19}]}, "structure": {"cell": {"a": 4.907, "b": 7.44, "c": 12.326}, "sites": [["Cu", "4a", 0.0201, 0.1209, 0.4366], ["Ni", "4a", 0.0081, 0.6291, 0.7488], ["Sb", "4a", 0.0458, 0.1275, 0.1331], ["S", "4a", 0.2146, 0.1253, 0.9094], ["S", "4a", 0.223, 0.6296, 0.9075], ["S", "4a", 0.2191, 0.3768, 0.7045]], "relaxed_in": "r²SCAN", "starting_structure": "a calculated one from the Materials Project"}, "ground_state": {"method": "r²SCAN", "program": "our DFT code", "energy_above_hull_meV_per_atom": 0, "magnetic_order": "none"}, "notes_on_the_results": {"notes": ["VASP then ran HSE06 on three of the defect's structures and on the perfect cell, with the atoms held. Those are the states that were stable in r²SCAN or might become so, with any other spin that lay lowest in PBEsol but that neither of the two could hold, and the hybrid hasn't tested any other charge. The valence-band top is the perfect cell's highest level, moved by r²SCAN's step from its k-point to the true top, and the gap of 1.4 eV is HSE06's by our DFT code. These values leave out spin–orbit coupling, which narrows the ground state's gap by 0.02 eV.", "As the Fermi level rises through the gap, the defect's charge goes from 0 to −1. (0/−1) lies 0.23 eV above the valence-band top and 1.19 eV below the conduction-band bottom. No positive state was found to be stable in the gap.", "Counting from the valence-band top, the study from r²SCAN's energies, in the same gap, has (0/−1) at 0.68 eV.", "At a charge of −1, with two unpaired electrons and 77% of the atoms' spin on one Ni, it has 4 S at 2.22 to 2.42 Å, where Sb had 4 S at 2.51 to 2.88 Å, and lies 0.7 Å off the site. At a charge of 0, with one unpaired electron and 75% of the atoms' spin on one Ni, it has 4 S at 2.17 to 2.36 Å, where Sb had 4 S at 2.51 to 2.88 Å, and lies 0.9 Å off the site.", "At a charge of 0, HSE06 leaves a force of 0.7 eV/Å, net of any in the perfect cell, on an atom, so that state might gain up to some tenths of an eV by relaxing.", "Where Ni has a partly filled d or f shell, its levels are less sure, since its structures and spins come from semilocal functionals, and a hybrid too can misplace such a shell. At a charge of −3 a state with two unpaired electrons lay lowest in PBEsol, but had some of its charge in a band. So the one that was kept, with no unpaired electrons, may be an excited state, and that charge more stable than it seems.", "These further numbers aren't settled. A state at a charge of −3 isn't counted, since a carrier is held only weakly or loosely, and a distortion that wasn't calculated might trap it. If it is counted, then by HSE06's own states, at 0, −1 and −3, the uncounted state at a charge of −3 misses being stable by 0.16 eV. The energy of so spread an electron depends on the cell. At its one k-point, the perfect crystal's lowest empty level lies 0.10 eV above the conduction-band bottom, and the electron gains up to 0.07 eV by exchange with itself."]}, "run_times": {"this_property": ["Our DFT code, r²SCAN single point (24 atoms, 24 k-points): 29 s on 4 vCPUs (AMD EPYC).", "Our DFT code, HSE06 single point with band energies (24 atoms, 54 k-points, bands at 5 k-points): 7.3 min on 32 vCPUs (AMD EPYC).", "Our DFT code, r²SCAN single point with band energies (24 atoms, 48 k-points, bands at 4 k-points): 46 s on 4 vCPUs (AMD EPYC).", "Our DFT code, r²SCAN DFPT permittivity and Born charges with their ground state (24 atoms, 30 k-points): 20 min on 16 vCPUs (AMD EPYC).", "Our DFT code, r²SCAN DFPT Γ-point phonons with their ground state (24 atoms, 30 k-points): 3.2 h on 16 vCPUs (AMD EPYC).", "pydefect, finite-size charge corrections, 31 runs: 2 to 4 s each on 4 vCPUs (AMD EPYC), summing to 92 s.", "Its runs, timed or not, include those on the perfect crystal, and the semilocal search for the defect's structures."]}}